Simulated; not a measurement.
{"formula": "TiVMoRh", "space_group": "P4mm", "property": "optical response and colour of a metal", "method": {"name": "r²SCAN", "program": "dft", "known_error": "In our tests on 21 metals, its reflectance near 633 nm missed the measured one by 4 percentage points in the median, but by 19 to 28 in copper, TiN and AuAl₂, and in an earlier test by 38 in VN."}, "notes": ["The spectrum is that of independent particles, without local fields or spin–orbit coupling. The free electrons' damping isn't calculated, but taken as 0.1 eV. The transitions between bands are smeared by 0.1 eV, and their lifetimes, which would smooth peaks and dips, are left out.", "A reflectance is a flat surface's at normal incidence, and the colour is that of its mirror reflection in daylight. They and ε are means over polarisations. The film is free-standing and has that mean ε, and the sunlight is AM1.5G. The sphere is far smaller than the wavelength, and a value for a range is a mean over photon energy. The dip is the lowest clear local minimum from 390 to 750 nm, and its place is only rough.", "The lowest plasmon is taken as the first energy at which ε₁ rises through zero with an ε₂ under 2, or under 5 if that zero is sharp. The strongest peak of energy loss can lie far higher. Over 8 eV ε₁ often grazes zero, so the plasmon can be many eV wide, and another zero could have counted. Its energy hasn't been tested against measurement."], "structure": {"cell": {"a": 3.075, "c": 6.151}, "sites": [["Ti", "1a", 0, 0, 0], ["V", "1a", 0, 0, 0.488], ["Mo", "1b", 0.5, 0.5, 0.2608], ["Rh", "1b", 0.5, 0.5, 0.7485]], "relaxed_in": "r²SCAN", "starting_structure": "a calculated one from the Alexandria database"}, "values": {"unscreened_plasma_energy_of_free_electrons_eV": 2.9, "least_unscreened_plasma_energy_over_polarisations_eV": 2.54, "polarisation_of_plasmon_and_onset": "across c", "lowest_plasmon_eV": 11.12, "interband_onset_eV": null, "reflectance_percent": {"450 nm": 56, "550 nm": 64, "633 nm": 68, "650 nm": 69}, "permittivity_at_633_nm": {"ε1": -11, "ε2": 36}, "dip_in_reflectance": {"wavelength_nm": 420, "reflectance_percent": 54}, "interband_ε2": {"0.5 eV": 97, "0.75 eV": 64, "1 eV": 56, "1.25 eV": 56, "1.5 eV": 67, "2 eV": 34, "3 eV": 22, "5 eV": 12}, "plasmonic_quality_−ε1/ε2_at_633_nm": 0.3, "colour_CIELAB": {"L*": 84, "a*": 0, "b*": 7, "C*": 7}, "sunlight_absorbed_by_an_opaque_piece_percent": 34, "daylight_through_a_10_nm_film_percent": 14, "width_of_hyperbolic_range_eV": 0.0, "absorption_of_a_small_sphere_in_water_um2_per_um3": {"400 to 700 nm": 10, "700 to 1350 nm": 2.2}, "mean_interband_ε2_from_800_to_2500_nm": 64}, "ground_state": {"method": "r²SCAN", "program": "dft", "energy_above_hull_meV_per_atom": 66, "magnetic_order": "none"}, "notes_on_the_results": {"notes": ["The free electrons' plasma energy is 2.90 eV (3.1 across c and 2.5 along c). The plasmon is given for light polarised across c, where the crystal conducts best. That polarisation's ε₁ first rises through zero at 0.32 eV, but with an ε₂ of 153 that is too damped to count as a plasmon. The lowest zero that is sharp, or has little loss, is the plasmon at 11.12 eV.", "For light polarised across c, the ε₂ of the transitions between bands is already over 1 at 0.3 eV, the lowest energy that is looked at, so no onset is given. A clear window, in which it stays under 1 just above the plasmon, is looked for only where the plasmon lies under 5 eV.", "The absorption of a small sphere of it in water has no strong, clear peak between 0.5 and 5 eV, but rises to 35 μm² per μm³ by 5 eV. The sphere's plasmon needs ε₁ near −3.5 and a small ε₂.", "From 2.65 eV to 3.57 eV, ε₁ is negative for one polarisation and positive for another, and that is the widest of several such stretches. But to count as hyperbolic it has to be larger in size than ε₂ in both, and no such range is 0.05 eV wide. Within that stretch it comes nearest at 2.82 eV, where ε is −3.1 + 21i across c and 2.7 + 19i along c."]}, "run_times": {"this_property": ["r²SCAN single point with independent-particle optics (4 atoms, 980 k-points, 245-point k-mesh for the optics, 68 bands, k·p interpolation between the k-points): 51 s on 4 vCPUs (Intel Xeon)."]}}